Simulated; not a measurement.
{"formula": "C8H3Cl2CuNO4", "space_group": "P2_1/c", "property": "magnetic ground state among collinear orders", "method": {"name": "r²SCAN+rVV10", "program": "dft", "known_error": "On insulators without a U in our tests, it told rightly whether a magnet has a net moment or is an antiferromagnet in 124 of 135, missed measured ordered moments by 0.4 μB on average, and gave an order to 9 of 22 that really have none. Its competing phases and elements may have used any of our builds. Put on one zero, their energies agreed within 0.13 meV per atom in nine of ten, but about one magnetic run in fifty ended in another state."}, "notes": ["The moments are spins alone, and a site's is that within a sphere whose radius is about 0.4 of its atom's shortest bond.", "A label such as O1 counts that element's sites, in the structure's order.", "Without a U, the gap in r²SCAN+rVV10 of a compound with moments on an open d shell can be several times too narrow."], "caution": "Some of these results are doubtful; see the notes after them.", "values": {"magnetic_order": "antiferromagnetic", "kind_of_order_is_decided_in_this_method": true, "net_moment_μB_per_formula_unit": 0.0, "site_moments_μB": {"Cu": [0.71, -0.71], "O1": [0.05, -0.05], "O2": [0.06, -0.06], "O3": [0.06, -0.06], "O4": [0.05, -0.05]}, "list_of_orders": [{"order": "the ground state's order (spins opposed in all of the Cu–Cu pairs at 3.83 Å, 1/3 at 6.51 Å and none at 7.50 Å)", "energy_meV_per_magnetic_atom": -4.4}, {"order": "spins opposed in all of the Cu–Cu pairs at 3.83 Å, all at 6.51 Å and none at 7.50 Å", "energy_meV_per_magnetic_atom": -4.4}, {"order": "spins opposed in none of the Cu–Cu pairs at 3.83 Å, none at 6.51 Å and all at 7.50 Å", "energy_meV_per_magnetic_atom": -4.3}, {"order": "spins opposed in none of the Cu–Cu pairs at 3.83 Å, 2/3 at 6.51 Å and all at 7.50 Å", "energy_meV_per_magnetic_atom": -4.3}, {"order": "parallel spins", "energy_meV_per_magnetic_atom": 0}]}, "structure": {"cell": {"a": 7.561, "b": 8.051, "c": 16.064, "beta": 95.75}, "sites": [["Cu", "4e", 0.0487, 0.1432, 0.4101], ["C", "4e", 0.0116, 0.0139, 0.1577], ["C", "4e", 0.0667, 0.1842, 0.1653], ["C", "4e", 0.2828, 0.6736, 0.044], ["C", "4e", 0.2998, 0.5757, 0.1251], ["C", "4e", 0.3823, 0.0715, 0.3764], ["C", "4e", 0.3996, 0.1722, 0.4564], ["C", "4e", 0.4341, 0.7252, 0.008], ["C", "4e", 0.467, 0.5279, 0.1619], ["O", "4e", 0.1253, 0.702, 0.0132], ["O", "4e", 0.1549, 0.5441, 0.1546], ["O", "4e", 0.2248, 0.0337, 0.3488], ["O", "4e", 0.255, 0.2002, 0.4873], ["N", "4e", 0.0325, 0.1228, 0.8492], ["H", "4e", 0.0494, 0.7644, 0.3336], ["H", "4e", 0.1378, 0.2172, 0.1118], ["H", "4e", 0.1537, 0.2015, 0.2229], ["Cl", "4e", 0.4166, 0.6541, 0.4196], ["Cl", "4e", 0.4881, 0.0822, 0.754]], "relaxed_in": "r²SCAN+rVV10", "starting_structure": "a measured one from the Crystallography Open Database"}, "ground_state": {"method": "r²SCAN+rVV10", "program": "dft", "energy_above_hull_meV_per_atom": 354}, "notes_on_the_results": {"notes": ["By their coarse meshes of k-points, the list's energies can be several meV off.", "Its volume ends 7% smaller than in the measured structure from which it began. The calculation leaves out thermal and zero-point expansion.", "Spins are opposed in all of the Cu–Cu pairs at 3.82 Å.", "This is the lowest state found from 14 collinear starts. The list's distances and energies, per Cu, are from rougher runs with fewer k-points, on the structure relaxed from parallel spins. With the two compared states relaxed and with the full k-points, this state lies 4.4 meV per Cu below parallel spins. The list leaves out further states, from −0.2 up."]}}